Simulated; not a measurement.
{"formula": "GaS2", "space_group": "P-1", "property": "surface energy and band edges", "of": {"face": "(0 1 0)", "termination": "S, with S at 0.47 Å and 2 Ga at 1.34 Å beneath it as cut"}, "method": {"name": "r²SCAN+rVV10 on a slab, with HSE06 for the band edges that are marked so", "program": "dft", "known_error": "In our tests on ten faces, ionisation energies were on average 0.4 eV off in HSE06 and 0.8 in r²SCAN, and up to 1.1 and 1.7 too low (MgO), and seven faces' affinities 0.3 and 0.4 eV off on average, and up to 0.9 and 1.2; the surface energy is untested."}, "notes": ["Layers, chains or molecules can stay where the learned potential left them, with forces under the limit, so the outer atoms' moves are unsure.", "The cut breaks no bond between nearest neighbours.", "The slab is bare and stoichiometric. A learned potential (PET-OMat) chose its cut and starting positions, from which r²SCAN+rVV10 relaxed it, with its middle held. A reconstruction may have been missed.", "The remaining notes are on the crystal's structure and ground state.", "The gap in r²SCAN+rVV10 is typically 20 to 30% too narrow, by our tests."], "structure": {"cell": {"a": 3.68, "b": 5.008, "c": 7.489, "alpha": 101.25, "beta": 96.86, "gamma": 96.01}, "sites": [["Ga", "2i", 0.21, 0.4938, 0.3301], ["S", "2i", 0.1502, 0.6793, 0.0863], ["S", "2i", 0.3166, 0.775, 0.6267]], "relaxed_in": "r²SCAN+rVV10", "starting_structure": "a calculated one from the Alexandria database", "slab": {"atoms": 30, "thickness_A": 24.3, "surface_cell": {"a": 3.68, "b": 7.49, "gamma": 83.1}}}, "values": {"surface_energy_J_per_m2": 0.15, "cleavage_energy_meV_per_A2": 18.5, "ionisation_energy_eV": 5.38, "electron_affinity_eV": 3.97, "ionisation_energy_hse06_eV": 5.83, "electron_affinity_hse06_eV": 3.66, "gap_at_face_eV": 1.4, "tensile_surface_stress_averaged_over_directions_N_per_m": 0.2, "outer_atoms_move_out_from_slab_middle_A": {"S": 0.03}}, "ground_state": {"method": "r²SCAN+rVV10", "program": "dft", "energy_above_hull_meV_per_atom": 118, "magnetic_order": "none"}, "run_times": {"this_property": ["The learned potential PET-OMat, first guess at the structure, which DFT may not use (6 atoms): 9 s on 4 vCPUs (Intel Xeon).", "The learned potential PET-OMat, screening and relaxations of candidate slabs, 3 runs (at most 128 atoms): from 40 s (1 face) to 3.9 min (14 faces) on 16 vCPUs (AMD EPYC), summing to 5.3 min.", "r²SCAN+rVV10 relaxation in a fixed cell (18 atoms, 15 k-points, cell with vacuum, 6 steps): 25 s on 4 vCPUs (Intel Xeon 6975P-C).", "r²SCAN+rVV10 relaxation in a fixed cell, 5 runs (cell with vacuum): from 15 s (30 atoms, 15 k-points, 2 steps) to 36 s (30 atoms, 12 k-points, 10 steps) on 16 vCPUs (AMD EPYC), summing to 2.3 min.", "r²SCAN+rVV10 single point, 6 runs: from 6 s (6 atoms, 90 k-points) to 18 s (30 atoms, 4 k-points, cell with vacuum) on 4 vCPUs, summing to 62 s.", "r²SCAN+rVV10 single point, 6 runs (cell with vacuum): from 8 s (30 atoms, 6 k-points) to 17 s (42 atoms, 12 k-points) on 16 vCPUs (AMD EPYC), summing to 80 s.", "r²SCAN+rVV10 single point with band energies, 3 runs (cell with vacuum): from 28 s (30 atoms, 18 k-points, bands at 35 k-points) to 36 s (42 atoms, 12 k-points, bands at 20 k-points) on 16 vCPUs (AMD EPYC), summing to 99 s.", "r²SCAN+rVV10 single point with band energies, 2 runs (6 atoms, bands at 1 k-point): 6 s (72 k-points) and 9 s (144 k-points) on 4 vCPUs (AMD EPYC).", "HSE06 single point with band energies (6 atoms, 144 k-points, bands at 3 k-points): 13 s on 16 vCPUs (AMD EPYC).", "HSE06 single point, 3 runs (cell with vacuum): from 29 s (18 atoms, 8 k-points) to 43 s (30 atoms, 6 k-points) on 16 vCPUs (AMD EPYC), summing to 1.7 min.", "Together these used 3.5 vCPU-hours.", "These runs were for 3 cuts of its faces together."]}}